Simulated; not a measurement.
{"formula": "Ni2Pd5Au2", "space_group": "P-1", "property": "Bader charges", "method": {"name": "r²SCAN, with Bader's analysis of the density", "program": "our DFT code", "known_error": "In our tests on over 100 crystals, our DFT code's and VASP's mean charges of an element differed by 0.01 e in the median, and by about 0.3 e at most, in perchlorates, where our DFT code's match a calculation with all the electrons."}, "notes": ["Sites are numbered by element in the order of the structure's list, and are given only where an element's atoms differ by 0.05 e or more.", "A Bader charge is not an oxidation state: in a salt it's usually smaller, and in an alloy it also counts how the atoms share the space.", "Our own script averages the atoms' charges, and gives any maximum of the density on a bond between two like atoms of a non-metal or metalloid to those atoms.", "Electrons between the atoms, as in an electride, count as an atom's unless the density has a maximum there.", "The values leave out spin–orbit coupling.", "The remaining notes are on the crystal's structure and ground state.", "r²SCAN can give a metal moments that are too large, or that the real one lacks, and can choose the wrong order."], "values": {"mean_charges_e": {"Ni": 0.41, "Pd": -0.08, "Au": -0.19}, "charges_of_unlike_sites_e": {"Pd1": -0.04, "Pd2": -0.11, "Pd3": -0.08}, "mean_basin_volumes_Å3": {"Ni": 11.2, "Pd": 15.2, "Au": 17.3}}, "structure": {"cell": {"a": 4.799, "b": 4.793, "c": 6.03, "alpha": 84.41, "beta": 76.86, "gamma": 80.33}, "sites": [["Ni", "2i", 0.1205, 0.2041, 0.5599], ["Pd", "1a", 0, 0, 0], ["Pd", "2i", 0.3071, 0.6642, 0.6529], ["Pd", "2i", 0.4531, 0.899, 0.2326], ["Au", "2i", 0.2254, 0.4501, 0.1267]], "relaxed_in": "r²SCAN", "starting_structure": "a calculated one from the Alexandria database"}, "ground_state": {"method": "r²SCAN", "program": "our DFT code", "energy_above_hull_meV_per_atom": 51, "magnetic_order": "ferromagnetic"}, "run_times": {"this_property": ["Our DFT code, r²SCAN single point with Bader charges (9 atoms, 768 k-points, spin-polarised): 3.5 min on 16 vCPUs (AMD EPYC)."]}}